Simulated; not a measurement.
{"formula": "Sc2FePt9", "space_group": "P4/mmm", "property": "magnetic moments under pressure", "method": {"name": "r²SCAN, from cells of slightly less and more volume with the shape and atoms relaxed, at 0 K", "program": "dft", "known_error": "In our tests of r²SCAN on three strongly magnetic metals, the net moment's fall with pressure was within 12% of the measured one in two of them, but three times too small in YFe₂, and in 29 crystals whose d ln m/d ln V was 1 or more, another meta-GGA found no magnetic order in half, and typically differed by a factor of two in the rest."}, "notes": ["The values leave out spin–orbit coupling.", "The remaining notes are on the crystal's structure and ground state.", "r²SCAN puts the magnetic metals Cr, Fe and Co too low in energy beside many of their compounds, so one that has been made can seem unstable, most of all where that element is among its competing phases.", "r²SCAN can give a metal moments that are too large, or that the real one lacks, and can choose the wrong order."], "values": {"log_moment_slope_with_log_volume": 0.64, "hydrostatic_bulk_modulus_GPa": 228}, "structure": {"cell": {"a": 3.952, "c": 11.832}, "sites": [["Sc", "2g", 0, 0, 0.3311], ["Fe", "1a", 0, 0, 0], ["Pt", "1c", 0.5, 0.5, 0], ["Pt", "2e", 0, 0.5, 0.5], ["Pt", "2h", 0.5, 0.5, 0.3304], ["Pt", "4i", 0, 0.5, 0.1601]], "relaxed_in": "r²SCAN", "starting_structure": "a calculated one from the Alexandria database"}, "ground_state": {"method": "r²SCAN", "program": "dft", "energy_above_hull_meV_per_atom": 4, "magnetic_order": "ferromagnetic"}, "notes_on_the_results": {"notes": ["With 2% less and more volume (steps of 0.02 in ln V), and the shape and atoms relaxed, in the same magnetic order, the pressure changes by +4.79 and −4.32 GPa, which is a bulk modulus of 228 GPa. Each 1% of volume changes a by 0.34% and c by 0.32%.", "The integral of the spin density's size, which is 0.48 μB per atom, changes by −1.27% when squeezed and by +1.28% when stretched, so d ln m/d ln V is 0.64. The net moment changes by −0.046 and +0.048 μB per formula unit."]}, "run_times": {"this_property": ["r²SCAN relaxation in a fixed cell, 5 runs (12 atoms, 486 k-points, spin-polarised): from 16 s (2 steps) to 43 s (3 steps) on 16 vCPUs, summing to 2.4 min."]}}